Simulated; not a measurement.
{"film": "amorphous In–Ga–Zn oxide (In:Ga:Zn = 4:1:1)", "defect": "one H in an oxygen vacancy", "method": "Plane-wave PAW DFT in VASP 6.6.1, with the potentials In_d, Ga_d_GW, Zn, O and H, at 450 eV, in a periodic amorphous cell of about 72 metal atoms, made self-consistent at the one k-point (¼, ¼, ¼). Each run begins with a rough one in PBEsol, which in a charged cell gives a BRMIX warning, as it starts from neutral atoms. Every run is a single point at a structure that r²SCAN relaxed in our DFT code, in a cell that a learned potential had quenched. A defect's structure is a minimum from a search about one site. It needn't be the lowest there, nor its charge the stable one. The cell has one defect for about 100 O, and a uniform background cancels any charge. Its O are matched to the perfect film's by the least movement, which also names any vacant site, and a distance from the defect is from the nearest of that site and its H. r²SCAN and LAK are meta-GGAs, and HSE06 is a screened hybrid. A shift is a core electron's binding energy, as XPS sees it, less its element's mean in the perfect cell. An initial-state shift has no hole, and is that of the depth of r²SCAN's 1s level, for the metals too. A shift with the hole comes from the cost in total energy of taking an electron from one atom's O 1s, In 3d, Ga 2p or Zn 2p shell and out of the cell, while the valence electrons relax, without spin, and the atoms and the other core electrons are held. That cost less the 1s level's depth is set against its mean over eight O, or two atoms of that metal, drawn at random from the perfect cell, and the difference is added to the initial-state shift. A defect's cell is aligned with the perfect one on the levels of the half of the atoms that lie furthest from the defect. The atoms described are any hydroxyl's O, the nearest metal to any H on metal and, where electrons are trapped, the nearby metal or pair of metals whose spheres gain most s electrons in r²SCAN. Beside an H, those must also match the metals that hold the electrons in our DFT code. If that leaves no O or no metal, the most changed one is added, which is that within 4 Å whose 1s level the defect moves most, up or down. In, Ga and Zn count as bonded to O within 2.65, 2.35 and 2.5 Å, and to H within 2.45, 2.2 and 2.25, and H to O within 1.3.", "film's_making": "The film is modelled by 7 cubic, periodic and stoichiometric cells of 174 atoms, with no surface and no hydrogen of their own. A learned potential cooled each from a melt, at 10 K/ps from 1,900 to 700 K, at no pressure. 1 more of this film's cells was dropped for beginning to crystallise. r²SCAN relaxed the cells to zero pressure, though a cube keeps a shear stress of about 1 GPa, and aged them: it put a vacancy (neutral, and +2) or a proton at each O, or a hydride beside each metal atom, relaxed, undid that and relaxed again, and kept any form that was over 0.04 eV lower with no O–O or metal–metal bond. A wider search can still find lower ones. A sputtered or ALD film isn't made so, and its structure may differ.", "known_errors": "An initial-state shift can have the wrong sign beside a defect: in our first 450 or so defects, r²SCAN's hole added 0.4 to 1.0 eV at a hydroxyl, and took 0.3 to 1.0 eV from a metal with trapped electrons, 0.2 ± 0.1 from a hydride's metal and 0.1 ± 0.2 from an O beside a vacancy. Beside a charged defect that was alone, with no free carriers, the shifts would be roughly 0.2 eV higher for each positive charge and lower for each negative one, which can be 100% of them, and that isn't added. The few drawn atoms leave the zero of the shifts with a hole unsure by about 0.04 eV, or 8% of a shift of 0.5 eV. In five defects' cells, a cutoff of 600 eV or four k-points moved r²SCAN's shifts by at most 0.01 eV, or 2% of their mean size. Between gases, such shifts were within about 5% of those of PySCF with all electrons, though each metal had only two or three gases. No larger cell was tried, and no second code has repeated a film.", "lab_check": "Against hydroxyls' measured O 1s shifts in eight crystalline hydroxides and oxyhydroxides, r²SCAN's were 14% (0.16 eV) off on average, mostly too small, which passes our bar of 25%. LAK's and HSE06's were 12% off. In amorphous InGaZnO₄, ZnGa₂O₄ and ZnAl₂O₄, seven separations of O 1s from a metal's line, less the same in that metal's own oxide, were 92% (0.23 eV) off in r²SCAN, which misses that bar, though the sources themselves scatter by 0.1 to 0.3 eV. The shifts of metal–metal bonds in GaSe and InSe had the right sign and were 33% too small, but are too few for a test. No shift at a vacancy or a hydride was checked.", "series": "XPS shifts: single H atoms in oxygen vacancies in amorphous In–Ga–Zn oxide (In:Ga:Zn = 4:1:1)", "cell": {"name": "cell 3, site 84", "atoms_with_no_defect": "In48 Ga12 Zn12 O102", "side_Å": 13.18, "film's_density_g/cm³": 6.37}, "charge": "−1", "hydrogen_is": "H on metal", "metals_about_the_vacant_site_in_the_perfect_film": "In3Ga", "atoms_within_4_Å_of_the_defect_or_described_below,_by_their_numbers_in_this_cell,_xyz_in_Å": "the vacant site: -0.01 -0.38 -0.95; H 173: 0.00 0.00 0.00; In 10: -1.70 0.37 0.16; In 16: 0.21 1.47 -2.14; In 22: 2.54 0.04 0.28; O 80: -0.77 -1.29 2.07; O 93: 1.92 -1.89 -0.12; Ga 58: -0.22 -0.70 -3.53; O 103: 2.06 1.43 -1.17; O 152: -1.34 2.25 -0.94; O 105: 0.26 -2.38 -2.91; O 110: 1.67 0.77 2.14; In 46: 0.34 -2.68 0.97; O 74: -2.99 -0.55 -1.09; Zn 66: 2.00 -2.31 -2.13; O 95: -0.51 -3.89 -0.50; O 172: -3.09 1.30 1.44; Ga 57: -0.94 -3.67 -2.30; In 47: 0.36 0.02 3.66; Zn 64: 0.88 2.73 2.50; O 84: -0.85 3.29 2.00", "about_this_form": ["A wider search in r²SCAN has since found a lower form at this site and charge.", "Its H is bonded as at charge +1, and metals nearby trap the two further electrons. Except in Ga-rich films with no In, such forms nearly always lie over their site's form at +1 in HSE06, even with the Fermi level at the conduction edge.", "The film doesn't go back once this defect is undone, so its changes include a lasting rearrangement."], "atoms": [{"line": "O 1s of atom 74", "is": "the most changed O within 4 Å", "neighbours_(and_how_many_O_each_metal_has)": "Zn at 1.94 Å (4 O), Zn at 1.95 Å (4 O), In at 2.02 Å (3 O)", "from_the_defect_Å": 2.99, "in_the_perfect_film": "Ga at 1.96 Å (5 O), Zn at 2.03 Å (4 O), Zn at 2.05 Å (4 O), In at 2.23 Å (6 O)", "moved_from_there_Å": 0.29, "initial-state_shift_in_r²SCAN_eV": -0.53, "of_which_the_change_from_the_perfect_film_eV": -0.74, "shift_with_the_hole_eV": {"r²SCAN": -0.5, "LAK": -0.5, "HSE06": -0.55}}, {"line": "In 3d of atom 10", "is": "the nearest metal to an H on metal", "neighbours": "O at 2.02, 2.11 and 2.21 Å; H at 1.75 Å; nearest metal In at 3.19 Å", "from_the_defect_Å": 1.75, "in_the_perfect_film": "O at 2.11, 2.14, 2.23, 2.25, 2.30 and 2.34 Å; nearest metal Ga at 3.10 Å", "moved_from_there_Å": 0.4, "initial-state_shift_in_r²SCAN_eV": 0.48, "of_which_the_change_from_the_perfect_film_eV": 0.1, "shift_with_the_hole_eV": {"r²SCAN": 0.21, "LAK": 0.22, "HSE06": 0.23}}, {"line": "Ga 2p of atom 58", "is": "a metal with a share of the trapped electrons", "neighbours": "O at 1.86, 1.86 and 1.92 Å; nearest metal In at 2.61 Å", "from_the_defect_Å": 2.62, "in_the_perfect_film": "O at 1.83, 1.92, 1.96, 1.98 and 2.08 Å; nearest metal Ga at 2.78 Å", "moved_from_there_Å": 1.75, "s_electrons_gained_in_r²SCAN": 0.14, "initial-state_shift_in_r²SCAN_eV": 0.15, "of_which_the_change_from_the_perfect_film_eV": 0.17, "shift_with_the_hole_eV": {"r²SCAN": -0.23, "LAK": -0.3, "HSE06": -0.24}}, {"line": "In 3d of atom 16", "is": "a metal with a share of the trapped electrons", "neighbours": "O at 2.09, 2.09 and 2.11 Å; nearest metal Ga at 2.61 Å", "from_the_defect_Å": 2.21, "in_the_perfect_film": "O at 2.05, 2.11, 2.14, 2.18 and 2.23 Å; nearest metal Ga at 3.06 Å", "moved_from_there_Å": 0.08, "s_electrons_gained_in_r²SCAN": 0.11, "initial-state_shift_in_r²SCAN_eV": 0.22, "of_which_the_change_from_the_perfect_film_eV": 0.27, "shift_with_the_hole_eV": {"r²SCAN": -0.23, "LAK": -0.26, "HSE06": -0.23}}], "other_atoms_within_4_Å": {"columns": "the atom (and its neighbours), its distance from the defect in Å, its initial-state shift in r²SCAN, and the change in that from the perfect film, in eV", "rows": ["In 22 (5 O, was 6 O) 2.56 0.27 0.08", "O 80 (In3, was In4) 2.56 0.56 -0.06", "O 93 (In3Zn) 2.59 0.84 0.28", "O 103 (In3) 2.76 -0.07 0.11", "O 152 (In4) 2.78 0.03 0.00", "O 105 (Ga2Zn) 2.82 0.54 0.62", "O 110 (In3Zn) 2.82 0.38 -0.04", "In 46 (4 O) 2.87 0.66 0.21", "Zn 66 (4 O) 3.03 0.37 0.20", "O 95 (InGa2) 3.57 0.63 0.27", "O 172 (In2GaZn) 3.65 0.84 -0.06", "Ga 57 (4 O, was 5 O) 3.68 0.28 0.03", "In 47 (5 O) 3.68 0.37 -0.18", "Zn 64 (4 O) 3.80 0.33 0.07", "O 84 (InGaZn) 3.94 0.50 0.05"]}, "initial-state_shifts_in_r²SCAN_of_the_cell's_101_O": {"mean_change_from_the_perfect_film_of_the_10_within_4_Å_eV": 0.04, "greatest_eV": {"here": 0.84, "at_the_same_sites_in_the_perfect_film": 0.9}, "number_over_+0.8_eV": {"here": 3, "at_the_same_sites_in_the_perfect_film": 2}}, "rough_addition_to_the_shifts_beside_the_defect_if_it_were_alone,_with_no_background_or_free_carriers,_as_a_point_charge_in_the_film's_calculated_static_permittivity_eV": -0.18, "mean_seconds_for_one_hole_on_16_vCPUs,_with_the_last_two_starting_from_r²SCAN's_orbitals": {"the start in PBEsol": 213, "r²SCAN": 381, "LAK": 512, "HSE06": 2297}, "run_times": ["r²SCAN ground state, with core levels and field gradients, in VASP, 2 runs (174 atoms): 561 to 775 s each on 16 vCPUs (AMD EPYC).", "single points with a core hole in r²SCAN, then LAK, then HSE06, in VASP, 4 runs (174 atoms): 2,918 to 3,755 s each on 16 vCPUs (AMD EPYC, Intel Xeon).", "LAK ground state, with core levels and field gradients, in VASP (174 atoms): 814 s on 16 vCPUs (AMD EPYC).", "HSE06 ground state, with core levels and field gradients, in VASP (174 atoms): 3,883 s on 16 vCPUs (AMD EPYC)."]}